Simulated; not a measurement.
{"formula": "Ba6Sb2PI3", "space_group": "C2/m", "property": "Bader charges", "method": {"name": "r²SCAN+rVV10, with Bader's analysis of the density", "program": "our DFT code", "known_error": "In our tests on over 100 crystals, our DFT code's and VASP's mean charges of an element differed by 0.01 e in the median, and by about 0.3 e at most, in perchlorates, where our DFT code's match a calculation with all the electrons."}, "notes": ["A Bader charge is not an oxidation state: in a salt it's usually smaller, and in an alloy it also counts how the atoms share the space.", "Our own script averages the atoms' charges, and gives any maximum of the density on a bond between two like atoms of a non-metal or metalloid to those atoms.", "The values leave out spin–orbit coupling.", "The remaining notes are on the crystal's structure and ground state.", "Without spin–orbit coupling, a narrow gap in r²SCAN+rVV10 of a compound of Sb, Te, Hg or Tl can be too wide as well as too narrow."], "structure": {"cell": {"a": 8.563, "b": 14.824, "c": 8.701, "beta": 109.18}, "sites": [["Ba", "4i", 0.246, 0, 0.788], ["Ba", "8j", 0.2293, 0.1586, 0.212], ["Sb", "4g", 0, 0.3335, 0], ["P", "2a", 0, 0, 0], ["I", "2d", 0, 0.5, 0.5], ["I", "4h", 0, 0.1694, 0.5]], "relaxed_in": "r²SCAN+rVV10", "starting_structure": "a calculated one from the Alexandria database"}, "values": {"mean_charges_e": {"Ba": 1.35, "Sb": -1.84, "P": -1.92, "I": -0.83}, "mean_basin_volumes_Å3": {"Ba": 31.1, "Sb": 58.7, "P": 46.1, "I": 57.2}}, "ground_state": {"method": "r²SCAN+rVV10", "program": "our DFT code", "energy_above_hull_meV_per_atom": 6, "magnetic_order": "none"}, "run_times": {"this_property": ["Our DFT code, r²SCAN+rVV10 single point with Bader charges (12 atoms, 84 k-points): 16 s on 16 vCPUs (Intel Xeon)."]}}